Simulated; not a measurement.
{"formula": "C12H9BrN2O2S", "space_group": "P-1", "property": "Bader charges", "method": {"name": "r²SCAN+rVV10, with Bader's analysis of the density", "program": "our DFT code", "known_error": "In our tests on over 100 crystals, our DFT code's and VASP's mean charges of an element differed by 0.01 e in the median, and by about 0.3 e at most, in perchlorates, where our DFT code's match a calculation with all the electrons."}, "notes": ["Sites are numbered by element in the order of the structure's list, and are given only where an element's atoms differ by 0.05 e or more.", "A Bader charge is not an oxidation state: in a salt it's usually smaller, and in an alloy it also counts how the atoms share the space.", "Our own script averages the atoms' charges, and gives any maximum of the density on a bond between two like atoms of a non-metal or metalloid to those atoms.", "The remaining notes are on the crystal's structure and ground state.", "In a crystal of molecules, the gap in r²SCAN+rVV10 was typically 35 to 45% narrower than by G₀W₀ in our tests."], "values": {"mean_charges_e": {"C": 0.08, "H": 0.17, "O": -1.39, "N": -1.4, "S": 3.17, "Br": -0.11}, "charges_of_unlike_sites_e": {"C1": -0.03, "C2": 0.47, "C3": 0.03, "C4": 0.44, "C5": -0.01, "C6": 0.41, "C7": 0.0, "C8": -0.01, "C9": -0.12, "C10": 0.04, "C11": -0.2, "C12": -0.01, "H1": 0.07, "H2": 0.07, "H3": 0.47, "H4": 0.07, "H5": 0.08, "H6": 0.06, "H7": 0.51, "H8": 0.09, "H9": 0.08, "N1": -1.31, "N2": -1.48}, "mean_basin_volumes_Å3": {"C": 10.2, "H": 5.6, "O": 17.3, "N": 12.8, "S": 5.6, "Br": 40.4}}, "structure": {"cell": {"a": 7.267, "b": 7.972, "c": 10.074, "alpha": 99.19, "beta": 88.73, "gamma": 91.43}, "sites": [["C", "2i", 0.0018, 0.1367, 0.3813], ["C", "2i", 0.0226, 0.1821, 0.1484], ["C", "2i", 0.0447, 0.5907, 0.3187], ["C", "2i", 0.0499, 0.743, 0.0839], ["C", "2i", 0.0804, 0.8543, 0.7393], ["C", "2i", 0.1034, 0.3536, 0.8827], ["C", "2i", 0.1058, 0.4243, 0.765], ["C", "2i", 0.1911, 0.1629, 0.3965], ["C", "2i", 0.1947, 0.6872, 0.2851], ["C", "2i", 0.1976, 0.7663, 0.1729], ["C", "2i", 0.2137, 0.2052, 0.165], ["C", "2i", 0.2963, 0.1972, 0.2875], ["H", "2i", 0.046, 0.5265, 0.4053], ["H", "2i", 0.0837, 0.8885, 0.5345], ["H", "2i", 0.2061, 0.8585, 0.9575], ["H", "2i", 0.2279, 0.8741, 0.7492], ["H", "2i", 0.2262, 0.4985, 0.7423], ["H", "2i", 0.2543, 0.1565, 0.4918], ["H", "2i", 0.3349, 0.4931, 0.9582], ["H", "2i", 0.317, 0.8407, 0.1496], ["H", "2i", 0.4437, 0.219, 0.2951], ["O", "2i", 0.3557, 0.0889, 0.9312], ["O", "2i", 0.471, 0.6858, 0.919], ["N", "2i", 0.0762, 0.8115, 0.9661], ["N", "2i", 0.2511, 0.3922, 0.9716], ["S", "2i", 0.355, 0.2413, 0.0302], ["Br", "2i", 0.4075, 0.7058, 0.3938]], "relaxed_in": "r²SCAN+rVV10", "starting_structure": "a measured one from the Crystallography Open Database"}, "ground_state": {"method": "r²SCAN+rVV10", "program": "our DFT code", "energy_above_hull_meV_per_atom": 297, "magnetic_order": "none"}, "notes_on_the_results": {"notes": ["The basins leave out 3% of the cell, where the density is under 0.001 electrons per bohr³.", "The remaining notes are on the crystal's structure and ground state.", "Its volume ends 6% smaller than in the measured structure from which it began. The calculation leaves out thermal and zero-point expansion."]}, "run_times": {"this_property": ["Our DFT code, r²SCAN+rVV10 single point with Bader charges (54 atoms, 72 k-points): 39 s on 16 vCPUs (AMD EPYC)."]}}